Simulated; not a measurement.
{"formula": "YScPtAu", "space_group": "F-43m", "property": "Bader charges", "method": {"name": "r²SCAN, with Bader's analysis of the density", "program": "our DFT code", "known_error": "In our tests on over 100 crystals, our DFT code's and VASP's mean charges of an element differed by 0.01 e in the median, and by about 0.3 e at most, in perchlorates, where our DFT code's match a calculation with all the electrons."}, "notes": ["A Bader charge is not an oxidation state: in a salt it's usually smaller, and in an alloy it also counts how the atoms share the space.", "Our own script averages the atoms' charges, and gives any maximum of the density on a bond between two like atoms of a non-metal or metalloid to those atoms.", "Electrons between the atoms, as in an electride, count as an atom's unless the density has a maximum there.", "The values leave out spin–orbit coupling."], "values": {"mean_charges_e": {"Y": 1.76, "Sc": 1.65, "Pt": -1.89, "Au": -1.52}, "mean_basin_volumes_Å3": {"Y": 14.1, "Sc": 11.3, "Pt": 28.8, "Au": 27.1}}, "structure": {"cell": {"a": 6.879}, "sites": [["Y", "4a", 0, 0, 0], ["Sc", "4b", 0.5, 0.5, 0.5], ["Pt", "4c", 0.25, 0.25, 0.25], ["Au", "4d", 0.75, 0.75, 0.75]], "relaxed_in": "r²SCAN", "starting_structure": "a calculated one from the Alexandria database"}, "ground_state": {"method": "r²SCAN", "program": "our DFT code", "energy_above_hull_meV_per_atom": 92, "magnetic_order": "none"}, "run_times": {"this_property": ["Our DFT code, r²SCAN single point with Bader charges (4 atoms, 14×14×14 k-mesh): 18 s on 4 vCPUs (Intel Xeon)."]}}